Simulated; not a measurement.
{"formula": "Cs2Sr2(CO3)3", "space_group": "I2_13", "property": "shifts of the vibrations at Γ with pressure", "method": {"name": "harmonic modes at Γ, from force constants by perturbation theory in r²SCAN, in cells with 2% less and more volume, with the shape and atoms relaxed", "program": "The DFT code, with our own scripts for the modes and their slopes", "known_error": "In our tests on 14 insulators without moments, half of 62 measured slopes, all under 10 cm⁻¹ per GPa, were met within 0.4, and nine in ten within 1.1."}, "notes": ["A Grüneisen parameter is −d ln ν/d ln V, and a slope is that times the frequency over the bulk modulus, both at zero pressure and 0 K.", "Under 50 cm⁻¹ neither a Grüneisen parameter nor a slope counts as a value, since a small error in the forces can change them much.", "In our tests, two codes' Grüneisen parameters differed by up to 0.15 for lines above 170 cm⁻¹, and mostly by up to 0.4 for those from 90 to 150, and none under 90 was compared. For a line near 90 cm⁻¹ that pressure softens fast, they were −5.9 and −4.4.", "Polar modes are taken at their transverse frequencies.", "The remaining notes are on the crystal's structure and ground state.", "The gap in r²SCAN is typically 20 to 30% too narrow, by our tests."], "values": {"highest_mode_slope_cm-1_per_GPa": 12.7, "highest_mode_gruneisen_parameter": 0.38, "least_gruneisen_parameter_of_modes_from_50_cm-1": 0.01, "modes": [{"frequency_cm-1": 32, "symmetry": "T", "allowed_in": "Raman and infrared", "gruneisen_parameter": null, "slope_cm-1_per_GPa": null, "kinetic_energy_and_motion": "O 45%, Cs 43%"}, {"frequency_cm-1": 43, "symmetry": "T", "allowed_in": "Raman and infrared", "gruneisen_parameter": null, "slope_cm-1_per_GPa": null, "kinetic_energy_and_motion": "O 43%, Sr 31%, Cs 24%"}, {"frequency_cm-1": 70, "symmetry": "A", "allowed_in": "Raman", "gruneisen_parameter": 1.1, "slope_cm-1_per_GPa": 1.7, "kinetic_energy_and_motion": "Cs 80%, O 15%"}, {"frequency_cm-1": 71, "symmetry": "T", "allowed_in": "Raman and infrared", "gruneisen_parameter": 1.2, "slope_cm-1_per_GPa": 1.9, "kinetic_energy_and_motion": "Cs 79%"}, {"frequency_cm-1": 78, "symmetry": "E", "allowed_in": "Raman", "gruneisen_parameter": 1.8, "slope_cm-1_per_GPa": 3.0, "kinetic_energy_and_motion": "Cs 96%"}, {"frequency_cm-1": 80, "symmetry": "T", "allowed_in": "Raman and infrared", "gruneisen_parameter": 2.0, "slope_cm-1_per_GPa": 3.5, "kinetic_energy_and_motion": "Cs 57%, O 22%, Sr 16%"}, {"frequency_cm-1": 81, "symmetry": "T", "allowed_in": "Raman and infrared", "gruneisen_parameter": 6.2, "slope_cm-1_per_GPa": 11.3, "kinetic_energy_and_motion": "O 48%, Sr 28%, Cs 22%"}, {"frequency_cm-1": 87, "symmetry": "A", "allowed_in": "Raman", "gruneisen_parameter": 2.6, "slope_cm-1_per_GPa": 5.1, "kinetic_energy_and_motion": "Sr 66%, O 18%"}, {"frequency_cm-1": 114, "symmetry": "T", "allowed_in": "Raman and infrared", "gruneisen_parameter": 1.6, "slope_cm-1_per_GPa": 4.2, "kinetic_energy_and_motion": "O 56%, Sr 34%"}, {"frequency_cm-1": 124, "symmetry": "T", "allowed_in": "Raman and infrared", "gruneisen_parameter": 2.3, "slope_cm-1_per_GPa": 6.3, "kinetic_energy_and_motion": "O 67%, Sr 16%"}, {"frequency_cm-1": 132, "symmetry": "E", "allowed_in": "Raman", "gruneisen_parameter": 1.3, "slope_cm-1_per_GPa": 3.8, "kinetic_energy_and_motion": "Sr 53%, O 43%"}, {"frequency_cm-1": 138, "symmetry": "T", "allowed_in": "Raman and infrared", "gruneisen_parameter": 2.2, "slope_cm-1_per_GPa": 6.7, "kinetic_energy_and_motion": "O 82%; turns CO₃ groups"}, {"frequency_cm-1": 151, "symmetry": "T", "allowed_in": "Raman and infrared", "gruneisen_parameter": 1.7, "slope_cm-1_per_GPa": 5.6, "kinetic_energy_and_motion": "O 65%, Sr 23%"}, {"frequency_cm-1": 154, "symmetry": "A", "allowed_in": "Raman", "gruneisen_parameter": 0.9, "slope_cm-1_per_GPa": 3.2, "kinetic_energy_and_motion": "O 69%, Sr 24%; turns CO₃ groups"}, {"frequency_cm-1": 160, "symmetry": "T", "allowed_in": "Raman and infrared", "gruneisen_parameter": 1.6, "slope_cm-1_per_GPa": 5.6, "kinetic_energy_and_motion": "O 57%, Sr 36%"}, {"frequency_cm-1": 164, "symmetry": "T", "allowed_in": "Raman and infrared", "gruneisen_parameter": 1.0, "slope_cm-1_per_GPa": 3.8, "kinetic_energy_and_motion": "O 87%; turns CO₃ groups"}, {"frequency_cm-1": 173, "symmetry": "E", "allowed_in": "Raman", "gruneisen_parameter": 1.12, "slope_cm-1_per_GPa": 4.3, "kinetic_energy_and_motion": "O 76%"}, {"frequency_cm-1": 182, "symmetry": "T", "allowed_in": "Raman and infrared", "gruneisen_parameter": 1.18, "slope_cm-1_per_GPa": 4.8, "kinetic_energy_and_motion": "O 75%; shifts CO₃ groups"}, {"frequency_cm-1": 195, "symmetry": "A", "allowed_in": "Raman", "gruneisen_parameter": 1.8, "slope_cm-1_per_GPa": 7.8, "kinetic_energy_and_motion": "O 75%, C 17%; shifts CO₃ groups"}, {"frequency_cm-1": 204, "symmetry": "T", "allowed_in": "Raman and infrared", "gruneisen_parameter": 1.87, "slope_cm-1_per_GPa": 8.5, "kinetic_energy_and_motion": "O 65%, Sr 20%, C 15%; shifts CO₃ groups"}, {"frequency_cm-1": 206, "symmetry": "E", "allowed_in": "Raman", "gruneisen_parameter": 1.39, "slope_cm-1_per_GPa": 6.4, "kinetic_energy_and_motion": "O 59%, Sr 32%"}, {"frequency_cm-1": 229, "symmetry": "T", "allowed_in": "Raman and infrared", "gruneisen_parameter": 1.5, "slope_cm-1_per_GPa": 7.7, "kinetic_energy_and_motion": "O 83%"}, {"frequency_cm-1": 241, "symmetry": "T", "allowed_in": "Raman and infrared", "gruneisen_parameter": 1.87, "slope_cm-1_per_GPa": 10.0, "kinetic_energy_and_motion": "O 79%"}, {"frequency_cm-1": 699, "symmetry": "T", "allowed_in": "Raman and infrared", "gruneisen_parameter": 0.2, "slope_cm-1_per_GPa": 3.1, "kinetic_energy_and_motion": "O 93%; bends CO₃ groups"}, {"frequency_cm-1": 700, "symmetry": "E", "allowed_in": "Raman", "gruneisen_parameter": 0.23, "slope_cm-1_per_GPa": 3.6, "kinetic_energy_and_motion": "O 93%; bends CO₃ groups"}, {"frequency_cm-1": 701, "symmetry": "A", "allowed_in": "Raman", "gruneisen_parameter": 0.24, "slope_cm-1_per_GPa": 3.7, "kinetic_energy_and_motion": "O 93%; bends CO₃ groups"}, {"frequency_cm-1": 703, "symmetry": "T", "allowed_in": "Raman and infrared", "gruneisen_parameter": 0.17, "slope_cm-1_per_GPa": 2.7, "kinetic_energy_and_motion": "O 92%; bends CO₃ groups"}, {"frequency_cm-1": 705, "symmetry": "T", "allowed_in": "Raman and infrared", "gruneisen_parameter": 0.19, "slope_cm-1_per_GPa": 2.9, "kinetic_energy_and_motion": "O 92%; bends CO₃ groups"}, {"frequency_cm-1": 872, "symmetry": "T", "allowed_in": "Raman and infrared", "gruneisen_parameter": 0.05, "slope_cm-1_per_GPa": 0.9, "kinetic_energy_and_motion": "C 82%, O 18%; bends CO₃ groups"}, {"frequency_cm-1": 875, "symmetry": "T", "allowed_in": "Raman and infrared", "gruneisen_parameter": 0.06, "slope_cm-1_per_GPa": 1.1, "kinetic_energy_and_motion": "C 82%, O 18%; bends CO₃ groups"}, {"frequency_cm-1": 1081, "symmetry": "T", "allowed_in": "Raman and infrared", "gruneisen_parameter": 0.17, "slope_cm-1_per_GPa": 4.0, "kinetic_energy_and_motion": "O 100%; stretches C–O symmetrically"}, {"frequency_cm-1": 1084, "symmetry": "A", "allowed_in": "Raman", "gruneisen_parameter": 0.18, "slope_cm-1_per_GPa": 4.5, "kinetic_energy_and_motion": "O 100%; stretches C–O symmetrically"}, {"frequency_cm-1": 1085, "symmetry": "E", "allowed_in": "Raman", "gruneisen_parameter": 0.19, "slope_cm-1_per_GPa": 4.5, "kinetic_energy_and_motion": "O 100%; stretches C–O symmetrically"}, {"frequency_cm-1": 1422, "symmetry": "T", "allowed_in": "Raman and infrared", "gruneisen_parameter": 0.08, "slope_cm-1_per_GPa": 2.4, "kinetic_energy_and_motion": "C 72%, O 28%; stretches C–O antisymmetrically"}, {"frequency_cm-1": 1423, "symmetry": "E", "allowed_in": "Raman", "gruneisen_parameter": 0.04, "slope_cm-1_per_GPa": 1.4, "kinetic_energy_and_motion": "C 72%, O 28%; stretches C–O antisymmetrically"}, {"frequency_cm-1": 1439, "symmetry": "T", "allowed_in": "Raman and infrared", "gruneisen_parameter": 0.38, "slope_cm-1_per_GPa": 12.2, "kinetic_energy_and_motion": "C 73%, O 27%; stretches C–O antisymmetrically"}, {"frequency_cm-1": 1460, "symmetry": "A", "allowed_in": "Raman", "gruneisen_parameter": 0.01, "slope_cm-1_per_GPa": 0.2, "kinetic_energy_and_motion": "C 71%, O 29%; stretches C–O antisymmetrically"}, {"frequency_cm-1": 1486, "symmetry": "T", "allowed_in": "Raman and infrared", "gruneisen_parameter": 0.38, "slope_cm-1_per_GPa": 12.7, "kinetic_energy_and_motion": "C 72%, O 28%; stretches C–O antisymmetrically"}], "bulk_modulus_GPa": 45}, "structure": {"cell": {"a": 10.058}, "sites": [["Cs", "8a", 0.305, 0.305, 0.305], ["Sr", "8a", 0.0468, 0.0468, 0.0468], ["C", "12b", 0.3448, 0, 0.25], ["O", "12b", 0.4732, 0, 0.25], ["O", "24c", -0.0037, 0.3612, 0.2818]], "relaxed_in": "r²SCAN", "starting_structure": "a calculated one from the Materials Project"}, "ground_state": {"method": "r²SCAN", "program": "dft", "energy_above_hull_meV_per_atom": 2, "magnetic_order": "none"}, "notes_on_the_results": {"notes": ["A separate calculation of its harmonic spectrum, by frozen waves, found no imaginary mode at its own wavevectors."]}, "run_times": {"this_property": ["r²SCAN relaxation in a fixed cell, 3 runs (32 atoms, 5×5×5 k-mesh): from 22 s (2 steps) to 51 s (6 steps) on 16 vCPUs (AMD EPYC), summing to 1.8 min.", "r²SCAN DFPT Γ-point phonons with their ground state, 3 runs (32 atoms, 3×3×3 k-mesh): 47 s to 2.0 min each on 16 vCPUs, summing to 4.8 min.", "Together these used 1.8 vCPU-hours."]}}